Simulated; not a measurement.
{"formula": "InVO4", "space_group": "Cmcm", "property": "a first look at the mean thermal expansion and, from orthorhombic up, each axis's", "method": {"name": "quasi-harmonic phonons in a learned potential, starting from the crystal as relaxed in r²SCAN", "program": "the learned potential PET-MAD", "settings": {"potential": "PET-MAD"}, "run_in": "PET-MAD", "by_quantity": ["bulk modulus: PET-MAD, Reuss's bound at 300 K, on a structure that the potential relaxed and DFT didn't", "Grüneisen parameter: PET-MAD, quasi-harmonic to first order, on a structure that the potential relaxed and DFT didn't, at 300 K", "heat capacity: PET-MAD, quasi-harmonic to first order, at constant pressure, on a structure that the potential relaxed and DFT didn't, at 300 K", "linear thermal expansion: PET-MAD, quasi-harmonic to first order, on a structure that the potential relaxed and DFT didn't, at 300 K; a mean over directions", "mean linear thermal expansion: PET-MAD, quasi-harmonic to first order, on a structure that the potential relaxed and DFT didn't; a mean over directions"], "in_general": "The potential, not DFT, relaxes the crystal, whose phonons are calculated with it pulled and pushed. Grüneisen's relation gives the expansion, at the volume of 0 K. A potential's phonons can change erratically with strain. Which axis expands most is often wrong. The potential gives the forces and stresses. Our own scripts relax the crystal and take its compliance and force constants by finite differences, phonopy interpolates those, and the scripts sum over the modes.", "caveats": ["This first-order formula was chosen here over the full quasi-harmonic one because it matched measured expansions better, and this crystal may have been among those compared."]}, "caution": "Some of these results are doubtful; see the notes after them.", "structure": {"cell": {"a": 5.745, "b": 8.523, "c": 6.645}, "sites": [["In", "4a", 0, 0, 0], ["V", "4c", 0, 0.3599, 0.25], ["O", "8f", 0, 0.248, 0.0458], ["O", "8g", 0.2431, 0.9752, 0.25]], "relaxed_in": "r²SCAN", "starting_structure": "a measured one from the Crystallography Open Database"}, "values": {"mean_linear_thermal_expansion_at_300_K_by_a_learned_potential_in_10⁻⁶/K": 6.0, "mean_linear_thermal_expansion_from_300_to_1000_K_by_a_learned_potential_in_10⁻⁶/K": 7.4, "mean_Grüneisen_parameter_at_300_K_by_a_learned_potential": 0.65, "thermal_pressure_coefficient_at_300_K_by_a_learned_potential_in_MPa/K": 1.45, "Reuss_bulk_modulus_at_300_K_by_a_learned_potential_in_GPa": "79.9 (and 81.4 at 0 K without vibrations)", "heat_capacity_at_constant_pressure_at_300_K_by_a_learned_potential_in_J/(K·mol_of_atoms)": 18.6, "thermal_expansion_along_a_at_300_K_by_a_learned_potential_in_10⁻⁶/K": 1.9, "thermal_expansion_along_b_at_300_K_by_a_learned_potential_in_10⁻⁶/K": 6.3, "thermal_expansion_along_c_at_300_K_by_a_learned_potential_in_10⁻⁶/K": 9.9}, "notes_on_the_results": {"notes": ["Thermal expansion, quasi-harmonic to first order, in the learned potential PET-MAD, which learned r²SCAN. The potential itself relaxed the crystal, to 13.59 Å³ per atom, and every value here is for that structure, which DFT didn't relax. The phonons are on a dense mesh, with the crystal pulled and pushed a little. The axes are those of its cell in Cmcm, with a = 5.72, b = 8.54 and c = 6.68 Å. The values along them are very unsure: the length of our pulls alone can part two equivalent directions by 10 × 10⁻⁶/K, as it did when hcp Zr was treated as orthorhombic. It leaves out electrons, spins, defects, melting and other changes of phase, and any anharmonicity beyond the modes' shift with strain.", "At 300 K the mean linear coefficient is 6.0 × 10⁻⁶/K: 1.9 along a, 6.3 along b and 9.9 along c. The mean coefficient is 2.0 at 100 K, 4.7 at 200 K, 6.8 at 400 K, 7.2 at 500 K, 7.6 at 700 K, 7.8 at 1000 K and 8.0 at 1300 K, and averages 7.4 from 300 to 1000 K. The modes and the stiffness are kept as at 0 K, so a real crystal's coefficient usually rises further when hot.", "At 300 K the coefficient is the mean Grüneisen parameter, 0.65, times the heat capacity, 2.24 J/(K cm³), over three times the bulk modulus, 80.4 GPa by Reuss's bound, all at the volume that zero-point motion gives at 0 K. The first two multiply to the thermal pressure coefficient, by which the pressure rises at fixed volume: 1.45 MPa/K.", "The lowest third of the modes, at 144 cm⁻¹ on average and with 41% of their kinetic energy on O, have a Grüneisen parameter of 0.38, and add 1.5 × 10⁻⁶/K to the mean coefficient. For the middle third (319 cm⁻¹, 78% on O) those are 0.85 and 2.9, and for the highest (697 cm⁻¹, 81% on O) 0.86 and 1.6.", "If the cell were held, the thermal pressure would grow by 1.50 along a, 1.22 along b and 1.80 along c, in MPa/K. The compliances that turn that into strain, at the volume of 0 K, are S₁₁ = 6.57, S₂₂ = 11.5, S₃₃ = 8.89, S₁₂ = −2.80, S₁₃ = −2.53 and S₂₃ = −1.92 per TPa.", "Zero-point motion changes the static crystal's volume by +0.68%, and warming to 300 K by a further +0.29%. That takes the bulk modulus from the static crystal's 81.4 GPa to 79.9. The heat capacity at 300 K is 18.5 J/(K·mol of atoms) at constant volume, and 18.6 at constant pressure."], "on_the_method": {"caveats": ["The phonons are on a dense mesh, with the crystal pulled and pushed a little. The axes are those of its cell in Cmcm, with a = 5.72, b = 8.54 and c = 6.68 Å. The values along them are very unsure: the length of our pulls alone can part two equivalent directions by 10 × 10⁻⁶/K, as it did when hcp Zr was treated as orthorhombic. It leaves out electrons, spins, defects, melting and other changes of phase, and any anharmonicity beyond the modes' shift with strain."]}}, "run_times": {"this_calculation": ["The learned potential PET-MAD, relaxation (12 atoms): 14 s on 4 vCPUs (Intel Xeon).", "The learned potential PET-MAD, relaxation, and quasi-harmonic phonons in supercells (12-atom unit cell): 2.0 min on 4 vCPUs (Intel Xeon).", "Together these used 8.9 vCPU-minutes."]}}